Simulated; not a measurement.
{"formula": "YRhO3", "space_group": "Cmcm", "property": "relaxed structure and formation energy", "method": {"name": "r²SCAN", "program": "dft", "known_error": "On oxides and halides in our tests, it missed measured formation enthalpies by 0.07 eV per atom and volumes by 1% on average. Its competing phases and elements may have used any of our builds. Put on one zero, their energies agreed within 0.13 meV per atom in nine of ten, but about one magnetic run in fifty ended in another state."}, "notes": ["A learned potential took the relaxation's first steps, and DFT finished it. No distortion of lower symmetry was looked for, except any that an order of spins or orbitals brings, so the crystal may be unstable against one.", "The hull is built from a list of measured and predicted phases of these elements, in the same method. Most of those were relaxed by a learned potential and then loosely by DFT, which in a few left the potential's cell as it was.", "In our tests the cohesive energies of 22 transition metals missed by 0.4 eV per atom on average, and a compound carries its elements' errors in proportion.", "A label such as O1 counts that element's sites, in the structure's order.", "The formation energy is relative to hcp Y (ferromagnetic in r²SCAN, unlike the real metal; the moments lower that metal by about 40 meV per Y atom), fcc Rh and O₂ molecules.", "In our tests on compounds of Rh, Ir, Pd, Pt or Au with oxygen or a halogen, the gap in r²SCAN was typically 30 to 50% narrower than HSE06's, which may itself be too wide."], "values": {"formation_energy_eV_per_atom": -2.413, "energy_above_hull_meV_per_atom": 30, "cohesive_energy_eV_per_atom": 6.03, "band_gap_eV": 1.36, "gap_is_direct": false, "least_direct_gap_eV": 1.43, "density_g_per_cm3": 7.14, "volume_Å3_per_atom": 11.15, "magnetic_order": "none", "dimensions_of_bonding": 3, "is_polar": false, "nearest_neighbours_Å": {"Rh–O": 2.02, "Y–O": 2.23}, "neighbours": {"Y": "8 O (2 at 2.23, 4 at 2.41 and 2 at 2.47 Å) and 2 Rh at 2.99 Å [1 more O at 3.24 Å]", "Rh": "6 O (2 at 2.02 and 4 at 2.09 Å) and 2 Y at 2.99 Å [RhO₆ octahedron, angles 80 to 100°]", "O1": "2 Rh at 2.02 Å (129° apart) and 2 Y at 2.23 Å", "O2": "2 Rh at 2.09 Å (100° apart) and 3 Y (2 at 2.41 and 1 at 2.47 Å)"}, "shortest_distances_of_other_pairs_Å": {"Y–Y": 3.19, "Rh–Rh": 3.19}, "lowest_mixture_of_other_formulas": [{"formula": "Y2Rh2O7", "space_group": "Fd-3m", "share_of_atoms": 0.825, "formation_energy_eV_per_atom": -2.32, "structure_is_by_analogy": true}, {"formula": "Y2O3", "space_group": "Ia-3", "share_of_atoms": 0.125, "formation_energy_eV_per_atom": -3.871, "structure_is_from": "the Materials Project"}, {"formula": "Rh", "share_of_atoms": 0.05}], "energy_above_that_mixture_meV_per_atom": -15}, "structure": {"cell": {"a": 3.191, "b": 9.586, "c": 7.288}, "sites": [["Y", "4c", 0, 0.247, 0.25], ["Rh", "4a", 0, 0, 0], ["O", "4c", 0, 0.909, 0.25], ["O", "8f", 0, 0.3648, 0.5507]], "relaxed_in": "r²SCAN", "before_relaxation": {"source": "a calculated one from the Alexandria database", "space_group": "Cmcm", "cell": {"a": 3.237, "b": 9.686, "c": 7.363}, "sites": [["Y", "4c", 0, 0.2471, 0.25], ["Rh", "4a", 0, 0, 0], ["O", "4c", 0, 0.9076, 0.25], ["O", "8f", 0, 0.3644, 0.5496]]}}, "notes_on_the_results": {"notes": ["Through its 8 O, Y shares faces with 2 Y, edges with 4 Y and 6 Rh, and corners with 4 Rh. Through its 6 O, Rh shares edges with 6 Y and 2 Rh, and corners with 4 Y and 2 Rh (Rh–O–Rh 129°).", "The crystal lies 30 meV per atom above another structure of this formula, one from the Materials Project in space group Pnma. That structure has a formation energy of −2.443 eV per atom and 11.4 Å³ per atom, and is listed with 20 atoms in its primitive cell. On its own mesh of k-points, that structure's gap is 1.2 eV in r²SCAN.", "No moments survive from a start with parallel spins.", "The band gap is indirect, from a point near k = (0.44, 1, 0) to a point near k = (0.35, 1, 0.32). The least direct gap lies at a point near k = (0.4, 1, 0). Here k is in the reciprocal axes of the conventional cell."]}, "run_times": {"relaxation_and_ground_state": ["The learned potential PET-MAD, first guess at the structure, which DFT may not use (10 atoms): 11 s on 4 vCPUs (AMD EPYC).", "r²SCAN single point, 2 runs (10 atoms): 9 s (96 k-points, spin-polarised) and 10 s (324 k-points) on 4 vCPUs (AMD EPYC).", "r²SCAN relaxation (10 atoms, 96 k-points, 5 steps): 11 s on 4 vCPUs (AMD EPYC).", "r²SCAN single point with band energies, 3 runs (10 atoms, 96 k-points): from 7 s (bands at 18 k-points) to 10 s (bands at 101 k-points) on 4 vCPUs (AMD EPYC), summing to 24 s.", "Together these used 4.3 vCPU-minutes."]}}